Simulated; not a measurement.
{"formula": "CdGeN2", "space_group": "I-42d", "property": "effective masses", "method": {"name": "r²SCAN without spin–orbit coupling or phonons, as the bare bands' conductivity masses, averaged over each edge's carriers at 300 K", "program": "The DFT code and BoltzTraP2 26.3.1", "known_error": "In our tests against HSE06 with spin–orbit coupling, r²SCAN's mean masses were 8% off for the electrons of 12 semiconductors and 13% off for the holes of nine, which were mostly too light."}, "notes": ["A carrier's mass is the harmonic mean over directions.", "The distance to the next band is the least at one k-point, among the states within 0.1 eV of the edge.", "The remaining notes are on the crystal's structure and ground state.", "The gap in r²SCAN is typically 20 to 30% too narrow, by our tests."], "values": {"electron_mass_mₑ": 0.15, "electron_masses_by_direction_mₑ": {"in the ab plane": 0.16, "along c": 0.14}, "electron_density_of_states_mass_mₑ": 0.15, "effective_density_of_conduction_states_at_300_K_per_cm3": 1.4e+18, "conduction_bottom_at": "Γ", "distance_to_the_next_conduction_band_eV": 2.4, "hole_mass_mₑ": 1.2, "hole_masses_by_direction_mₑ": {"in the ab plane": 1.2, "along c": 1.3}, "hole_density_of_states_mass_mₑ": 2.5, "effective_density_of_valence_states_at_300_K_per_cm3": 9.7e+19, "valence_top_at": "Γ", "distance_to_the_next_valence_band_eV": 0.22}, "structure": {"cell": {"a": 4.92, "c": 8.624}, "sites": [["Cd", "4a", 0, 0, 0], ["Ge", "4b", 0, 0, 0.5], ["N", "8d", 0.3186, 0.25, 0.125]], "relaxed_in": "r²SCAN", "starting_structure": "a calculated one from the Materials Project"}, "ground_state": {"method": "r²SCAN", "program": "dft", "energy_above_hull_meV_per_atom": 10, "magnetic_order": "none"}, "notes_on_the_results": {"notes": ["The remaining notes are on the crystal's structure and ground state.", "The crystal lies 10 meV per atom above another structure of this formula, one from the Materials Project in space group Pna2_1."]}, "run_times": {"this_property": ["r²SCAN single point with band energies, 4 runs (8 atoms, 5×5×5 k-mesh): from 9 s (bands at 66 k-points) to 19 s (bands at 280 k-points) on 4 vCPUs (AMD EPYC), summing to 57 s.", "r²SCAN single point with band energies, 2 runs (8 atoms, 5×5×5 k-mesh, bands at 320 k-points): 6 to 10 s each on 16 vCPUs (AMD EPYC).", "BoltzTraP2, band interpolation and Boltzmann transport (8 atoms, 4 bands, 656 irreducible k-points): 44 s on 4 vCPUs (AMD EPYC).", "Together these used 11 vCPU-minutes."]}}